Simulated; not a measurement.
{"fragment": "Ru(cyclo[CH2CHCHCHCHCH])(C6H6)", "formula": "RuC12H13", "abbreviations": {"C6H6": "benzene, C6H6"}, "face": "RuAl(100)", "about": "Part of a network of reactions for the thermal atomic layer deposition of RuAl on itself. The slab was cut from the crystal at rev-vdW-DF2's lattice (a = 2.993 Å), and is 8.8 Å thick, with its lowest 57% of atoms held and Al outermost. In rev-vdW-DF2 it had the lowest surface energy of 8 endings of 5 low-index faces that aren't polar, each in its smallest cell, at chemical potentials midway between those of the film's equilibria with its two neighbouring solids. In rev-vdW-DF2's tests of this slab with Cl, CO and an adatom, a finer k-mesh than the energies' moved an energy of adsorption by up to 0.02 eV (0.9%), a wider cell (where the site was the same) by 0.02 eV (0.9%), and more held layers by 0.02 eV (1.2%), where the percentages are of those energies' mean size.", "method": "Plane-wave PAW DFT. rev-vdW-DF2 made the structures and vibrations, from starts that learned potentials proposed, and r²SCAN+rVV10, optB88-vdW and RPBE are single points on those structures. optB88-vdW is close kin to rev-vdW-DF2, so their agreement shows little, and RPBE has no dispersion, so it binds large fragments too weakly. A star marks what is adsorbed. Each fragment is alone in its cell on a clean face, where a film that grows is crowded and rough. Energies are electronic, with no zero-point energy unless they say so. The slab is Al72Ru54, with its lowest 72 atoms held, in a cell of 1.61 nm² by 27.5 Å, with a dipole correction. Its k-mesh is 2×2 shifted for structures and 3×3 for energies, which are extrapolated from a Gaussian smearing of 0.2 eV. Each energy had a search for lower electronic states. rev-vdW-DF2's also tested for a magnet, and the other methods have spin only where it found one. Free molecules and solids were relaxed in rev-vdW-DF2 too, in cells and meshes of their own, and each method has one cutoff for them and the slab. Atoms count as bonded within 1.22 times the sum of their covalent radii plus 0.1 Å, and hollows of different stacking aren't told apart. Wavenumbers are with the slab held still, so by the reduced mass the stretch of a bond to one of its atoms is too low, by up to about half where that atom is much the lighter.", "search": "The learned potential PET-MAD relaxed 112 starts, which were made by docking it at random sites. It then tried 96 changes to the lowest. Another learned potential relaxed 144 more starts. DFT relaxed 4 of the proposed structures.", "known_errors": ["Against 9 binding energies of H, O and small molecules on Ru, Rh and Ir, derived from measurements, the mean absolute error was 0.33 eV (29% of the mean size) in rev-vdW-DF2, 0.49 (43%) in r²SCAN+rVV10, 0.33 (29%) in optB88-vdW and 0.29 (25%) in RPBE. In rev-vdW-DF2, all of them were too strong. RPBE's error is mostly that of NH₃ and two alkanes, which it binds too weakly or not at all. In rev-vdW-DF2, 7 differences between them of over 0.2 eV (0.61 on average) were 25% off, and 100% had the right sign. So rev-vdW-DF2 missed our pass mark (0.2 eV and 25%, with differences under 50% off and 85% right in sign). Trends between faces are barely tested. No measured case had a halogen, a precursor or a large ligand, or was on Mo or a compound.", "In all 26 whole reactions that were checked against tabulated enthalpies (of metal halides, carbonyls and RuO₄), all four methods put the way from the gaseous precursor to the film too far uphill, by a mean 1.6 to 1.9 eV a molecule (47% to 57% of the mean size). Their spread doesn't show this error, and how it's shared among the steps is unknown.", "A random 75 early fragments were searched again, about three times as hard and from another seed. In rev-vdW-DF2 that found a state over 0.1 eV lower (3% of a mean formation energy) in 6 of them, by at most 0.8 eV. The larger ones among them had had about 50 to 65 starts on PET-MAD, where later ones have 112."], "first_starts_that_became_something_else_on_PET-MAD": {"Ru(cyclo[CH2CHCHCHCHCH])(cyclo[CCHCHCHCHCH])* + H*": 2, "Ru(cyclo[CCHCHCH2CHCH])(C6H6)* + H*": 1, "Ru(cyclo[CCHCH2CHCHCH])(C6H6)* + H*": 1}, "formation_energy_eV": {"reaction": "Ru(solid) + 12 CH4(g) → Ru(cyclo[CH2CHCHCHCHCH])(C6H6)* + 17.5 H2(g)", "rev-vdW-DF2": 12.2, "r²SCAN+rVV10": 14.14, "optB88-vdW": 11.94, "RPBE": 15.23, "range": "3.29 eV, 25% of their mean size (2.20 eV without RPBE)", "signs": "agree"}, "in_rev-vdW-DF2": {"bonded": "Ru to 4 Al and 1 Ru; C to 1 Al (×3)", "bonds_to_the_slab_Å": {"Ru1–Al(s)": [2.5, 2.52, 2.58, 2.65], "Ru1–Ru(s)": [3.05], "C2–Al(s)": [2.42], "C4–Al(s)": [2.48], "C11–Al(s)": [2.15]}, "own_bonds_Å": {"Ru1–C4": 2.5, "C2–C4": 1.49, "Ru1–C6": 2.15, "C4–C6": 1.44, "C6–C8": 1.53, "C8–C11": 1.55, "C2–C13": 1.39, "C11–C13": 1.45, "C15–C17": 1.4, "C17–C19": 1.41, "C19–C21": 1.39, "Ru1–C23": 2.22, "C21–C23": 1.44, "Ru1–C25": 2.52, "C15–C25": 1.4, "C23–C25": 1.44}, "bader_charge_e": -2.6, "bader_charges_e": {"Ru1": -1.1, "C2": -0.27, "C4": -0.29, "C6": -0.12, "C8": 0.03, "C11": -0.48, "C13": -0.12, "C15": -0.02, "C17": -0.04, "C19": -0.01, "C21": -0.06, "C23": -0.12, "C25": -0.08}, "work_function_eV": {"clean": 3.39, "with_it": 3.56}, "d_band_centre_of_the_bonded_atoms_when_clean_eV": -1.23, "largest_move_of_a_slab_atom_Å": 0.26, "wavenumbers_cm-1": "40 61 68 85 90 97 118 126 156 171 175 197 222 224 276 336 373 445 478 510 538 566 573 590 660 683 733 770 772 783 816 831 852 875 892 906 911 924 935 955 960 991 995 1005 1020 1078 1116 1120 1142 1152 1156 1158 1223 1287 1317 1325 1336 1350 1368 1423 1427 1435 1491 1505 1541 2822 2871 2914 2943 3007 3017 3035 3047 3049 3055 3074 3078 3101", "poses_and_their_eV_above_it_on_the_structures_mesh": [["Ru to 4 Al and 1 Ru; C to 1 Al (×3)", 0.0], ["Ru to 4 Al and 1 Ru; H to 1 Al (×2); C to 1 Al (×3)", 0.05]], "structure_Å": "Ru1 0.00 0.00 1.66; C2 1.36 -3.50 2.33; H3 0.85 -4.46 2.49; C4 0.55 -2.27 2.53; H5 -0.42 -2.49 2.99; C6 1.23 -1.11 3.03; H7 0.86 -0.73 3.99; C8 2.75 -1.00 2.92; H9 3.13 -0.81 3.95; H10 3.03 -0.07 2.37; C11 3.49 -2.22 2.33; H12 4.50 -2.34 2.77; C13 2.74 -3.46 2.41; H14 3.28 -4.40 2.52; C15 -1.21 0.20 4.78; H16 -1.83 -0.54 5.30; C17 -0.05 0.69 5.38; H18 0.24 0.36 6.38; C19 0.75 1.60 4.68; H20 1.68 1.96 5.12; C21 0.36 2.07 3.43; H22 0.95 2.86 2.94; C23 -0.88 1.67 2.83; H24 -1.45 2.41 2.23; C25 -1.60 0.63 3.51; H26 -2.58 0.33 3.13; Ru(s) -0.14 -0.07 -1.39; Al(s) 1.90 -0.05 0.04; Al(s) -2.14 -0.08 0.11; Al(s) -0.11 -2.09 0.15; Al(s) -0.12 1.97 0.08; Al(s) 1.93 -4.20 0.08; Al(s) 3.99 -2.13 0.24"}, "doubts": ["Some of these results are doubtful; see the notes after them."], "notes_on_the_results": {"doubts": ["In DFT 1 of its 4 starts didn't stay whole, and the lowest of those became Ru(C6H6)* + cyclo[CH2CHCHCHCHCH]*, so this minimum may be a high and short-lived one, whose energy is no guide to how strongly the face binds it."]}, "run_times": ["a search for a fragment's poses with the learned potential PET-MAD (152 atoms): 1,802 s on 16 vCPUs (AMD EPYC).", "relaxations with a learned potential, and not DFT (152 atoms): 20 s on one shared H100.", "rev-vdW-DF2 relaxation of a slab, 5 runs (126 to 152 atoms): 84 to 875 s each on 16 vCPUs (AMD EPYC).", "rev-vdW-DF2 single point on a slab, with a search for lower electronic states, 3 runs (126 to 152 atoms): 52 to 442 s each on 16 vCPUs (AMD EPYC).", "r²SCAN+rVV10 single point on a slab, with a search for lower electronic states, 2 runs (126 to 152 atoms): 300 to 325 s each on 16 vCPUs (AMD EPYC).", "optB88-vdW single point on a slab, with a search for lower electronic states, 2 runs (126 to 152 atoms): 91 to 153 s each on 16 vCPUs (AMD EPYC).", "RPBE single point on a slab, with a search for lower electronic states, 2 runs (126 to 152 atoms): 63 to 91 s each on 16 vCPUs (AMD EPYC).", "rev-vdW-DF2 force constants of an adsorbate by finite differences in the DFT code, 5 runs (152 atoms): 1,072 to 1,485 s each on 16 vCPUs (AMD EPYC)."]}